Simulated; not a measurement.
{"material": "amorphous InGaZnO₄", "defect": "interstitial O", "method": "These results are calculated by density functional theory, in the hybrid HSE06 unless a key names another functional. The film is modelled by 6 periodic cells, with no surface, which were chosen from 8 for a low energy and a wide gap. First the learned potential PET-MAD-S 1.6 quenched them from the melt at about 60 K/ps, with springs to keep hot anions from pairing. r²SCAN then aged each by keeping whichever of over 100 local disturbances lowered it, and r²SCAN+rVV10 relaxed it to zero stress. Plain r²SCAN then relaxed its atoms once more. Each site is a random hollow of a cell. The film only relaxes about the defect, and isn't melted or annealed with it. The search can move the defect by a bond or more, and to another place at each charge. Our plane-wave PAW DFT code relaxed each charge at fixed volume and spin, first in r²SCAN (500 eV) from distorted starts and from the neighbouring charges' structures, and then in HSE06 (450 eV) from the best of those, at the k-point (¼, ¼, ¼), with Γ too for the band edges. Spin–orbit coupling and zero-point motion are left out. Charged cells have Kumagai and Oba's correction, and vertical levels that of Gake et al., both in our own code, with the film's dielectric constants from perturbation theory in r²SCAN, at Γ in one to three of its cells.", "known_error": "In our tests, mostly on vacancies, H and main-group guests in oxides and nitrides, a site's thermodynamic level in HSE06 moved by 0.05 eV in VASP at the same structures (root mean square), by 0.2 in a cell four times as large, and by 0.2 with 60% more starts, which moved a mean of six sites by 0.1. Most hardly moved, and a few by 1 eV or more. Those starts moved HSE06's vertical levels by 0.4 eV, and formation energies in both HSE06 and r²SCAN by 0.2, apart from two sites in Si₃N₄. Where we compared them, HSE06's gaps of such cells lay from about 1.5 eV under measured ones (SiO₂ and AlN) to about 1 over (Nb₂O₅), so whether a level near an edge is in a real film's gap isn't settled.", "check_against_measurements": "In HSE06, eleven vertical levels in amorphous oxides were 0.9 eV from measured absorption, photoemission and detrapping energies (root mean square), which misses our bar of 0.6, though an absorption also has the attraction that these leave out. The error in a change was 1.2 eV, against 2.1 for predicting none. HSE06's thermodynamic levels in two silicate glasses failed against redox potentials in melts: under 80% of pairs were in order, and changes were worse than predicting none. A melt compensates each charge and these cells don't, and the errors follow the defect's charge, by about 1 eV for each unit.", "definitions": "A level is the Fermi level at which two relaxed charges are equal in energy, whatever barrier lies between them. A vertical level keeps the atoms of its first charge, and has no attraction between electron and hole. Each method's edges are its own highest filled and lowest empty levels of the same cell with nothing added. They can be tail states, and they and the film's own traps can lie on the miscoordinated atoms that a fast quench leaves. U is the level at which a charge gains an electron less that at which it loses one. It is given only at sites where every carrier is on or beside the defect, so its mean needn't be the difference of the mean levels. A carrier counts as spread if under about half of it lies in a sphere of 15 atoms' volume. So small a cell can't hold a shallow, hydrogen-like state. A state with no unpaired electron is spin-restricted. Each method has its own state of each charge, which is the lowest that it found, except that one with a spread carrier has to be 0.7 eV lower to count, and one with a carrier trapped elsewhere 0.5 eV. Charges that weren't tried can be lower, as the film itself can trap further carriers. A bond is any contact within 0.45 Å of the covalent radii's sum that no third atom bridges at over 80°. Formation energies have the Fermi level at the method's own valence edge, and exchange atoms with O₂ molecules. They leave out what the glass itself gained, where undoing the defect shows a gain. An atom's spin or share is that in its Voronoi cell.", "charges_tried": ["+1", "0", "−1", "−2"], "site": "3 of 6", "place_angstrom": [7.66, 5.42, 3.32], "the_host_cells_atoms_by_number_of_bonds_in_r2scan": {"Ga": {"4": 9, "5": 6}, "In": {"5": 5, "6": 10}, "O": {"3": 24, "4": 36}, "Zn": {"4": 10, "5": 5}}, "structure_before_relaxing_made_from_the_r2scan_host": {"lattice_angstrom": [[11.193, -0.262, -0.136], [-0.263, 10.803, -0.078], [-0.131, -0.079, 10.673]], "positions_angstrom": {"Ga1": [0.13, 7.38, 0.63], "Ga2": [2.57, 9.74, 6.59], "Ga3": [3.86, 1.04, 4.49], "Ga4": [5.54, 6.13, 0.78], "Ga5": [6.96, 1.76, 7.5], "Ga6": [9.32, 9.32, 11.38], "Ga7": [7.17, 3.53, 2.09], "Ga8": [4.3, 9.15, 3.38], "Ga9": [9.48, 0.46, 6.67], "Ga10": [1.56, 3.1, 3.45], "Ga11": [9.74, 8.74, 3.86], "Ga12": [3.21, 8.13, 0.65], "Ga13": [6.94, 7.1, 3.56], "Ga14": [5.36, 2.3, 10.32], "Ga15": [8.97, 8.47, 6.85], "In16": [2.09, 1.77, 6.79], "In17": [7.76, 2.2, 4.61], "In18": [4.68, 3.79, 7.03], "In19": [1.55, 6.71, 3.29], "In20": [4.29, 6.9, 5.77], "In21": [10.52, 3.91, 1.05], "In22": [4.56, 4.21, 3.6], "In23": [0.8, 10.43, 9.0], "In24": [10.08, 5.67, 8.34], "In25": [3.47, 1.12, 1.37], "In26": [7.38, 5.16, 6.05], "In27": [1.71, 4.87, 6.41], "In28": [4.36, 10.01, 8.98], "In29": [6.05, 9.75, 5.97], "In30": [10.47, 2.58, 8.89], "O31": [6.67, 5.79, 10.16], "O32": [5.87, 8.57, 9.52], "O33": [6.16, 5.68, 4.44], "O34": [0.9, 1.2, 2.87], "O35": [2.98, 0.22, 8.07], "O36": [9.38, 7.53, 10.98], "O37": [10.04, 7.03, 6.79], "O38": [8.85, 4.21, 4.88], "O39": [2.71, 8.86, 9.72], "O40": [5.22, -0.16, 4.45], "O41": [5.42, 5.82, 7.2], "O42": [2.51, 4.77, 2.8], "O43": [8.6, 4.72, 1.95], "O44": [3.66, 4.84, 5.39], "O45": [9.15, 9.92, 8.02], "O46": [8.77, 7.16, 3.83], "O47": [5.62, 4.69, 1.85], "O48": [3.22, 7.77, 4.12], "O49": [0.42, 6.83, 9.6], "O50": [-0.2, 3.56, 3.12], "O51": [3.35, 2.34, 3.22], "O52": [8.77, 1.85, 7.92], "O53": [-0.13, 6.12, 1.99], "O54": [9.45, 4.27, 9.84], "O55": [0.45, 5.91, 4.91], "O56": [8.03, 5.49, 7.95], "O57": [7.86, 10.2, 0.2], "O58": [9.86, 1.55, 5.19], "O59": [4.2, 8.91, 6.79], "O60": [9.37, 9.59, 5.44], "O61": [5.9, 2.95, 8.68], "O62": [3.92, 3.08, 0.32], "O63": [7.15, 2.77, 0.35], "O64": [11.04, 4.04, 7.35], "O65": [5.83, 8.32, 4.36], "O66": [7.58, 0.6, 5.98], "O67": [0.3, 1.29, 7.91], "O68": [6.65, 3.17, 6.26], "O69": [9.58, 9.92, 2.47], "O70": [3.78, 6.37, 0.36], "O71": [10.19, 1.86, 0.18], "O72": [6.25, 0.13, 8.1], "O73": [2.97, 10.47, 2.74], "O74": [1.63, 8.0, 1.54], "O75": [8.46, 1.89, 2.61], "O76": [1.28, 3.08, 5.32], "O77": [-0.26, 9.97, 10.75], "O78": [1.03, 9.05, 7.35], "O79": [1.89, 1.07, 10.51], "O80": [2.33, 6.77, 6.89], "O81": [4.07, 2.02, 6.03], "O82": [2.71, 3.54, 7.93], "O83": [0.37, 8.59, 4.12], "O84": [4.63, 8.82, 1.57], "O85": [7.16, 8.22, 7.02], "O86": [6.14, 2.79, 3.45], "O87": [6.78, 7.31, 1.72], "O88": [5.08, 0.62, 0.07], "O89": [1.14, 3.99, 0.0], "O90": [2.34, 0.1, 5.33], "Zn91": [9.83, 5.36, 3.58], "Zn92": [2.28, 2.82, 9.67], "Zn93": [7.39, 9.79, 8.87], "Zn94": [10.49, 3.36, 5.53], "Zn95": [0.44, 1.03, 1.0], "Zn96": [2.74, 4.76, 0.84], "Zn97": [8.29, 6.26, 0.84], "Zn98": [6.44, 6.92, 8.48], "Zn99": [6.34, 9.05, 0.74], "Zn100": [7.48, 4.16, 9.4], "Zn101": [1.2, 10.24, 3.52], "Zn102": [8.39, 1.27, 0.77], "Zn103": [10.22, 1.29, 3.25], "Zn104": [0.48, 7.66, 5.94], "Zn105": [1.86, 7.53, 8.55], "O106": [7.66, 5.42, 3.32]}}, "gap_in_hse06_ev": 2.7, "gap_in_r2scan_ev": 1.5, "levels": [{"charges": "+1/0", "above_valence_edge_in_hse06_ev": 0.92, "below_conduction_edge_in_hse06_ev": 1.78, "above_valence_edge_in_r2scan_ev": 0.09}, {"charges": "0/−1", "above_valence_edge_in_hse06_ev": 2.05, "below_conduction_edge_in_hse06_ev": 0.65, "above_valence_edge_in_r2scan_ev": 0.91}, {"charges": "−1/−2", "above_valence_edge_in_hse06_ev": 1.21, "below_conduction_edge_in_hse06_ev": 1.49, "above_valence_edge_in_r2scan_ev": 0.49}, {"charges": "0/−2", "above_valence_edge_in_hse06_ev": 1.63, "below_conduction_edge_in_hse06_ev": 1.07, "above_valence_edge_in_r2scan_ev": 0.7}], "vertical_levels": [{"from_charge": "+1", "to_charge": "0", "above_valence_edge_in_hse06_ev": 2.81, "below_conduction_edge_in_hse06_ev": -0.11, "notes_on_hse06": ["Here it lies within the conduction band."]}, {"from_charge": "−1", "to_charge": "−2", "above_valence_edge_in_hse06_ev": 3.25, "below_conduction_edge_in_hse06_ev": -0.55, "notes_on_hse06": ["Here it lies within the conduction band."]}], "u_by_charge_in_hse06_ev": {"0": 1.13, "−1": -0.85}, "states_in_hse06": [{"charge": "+1", "unpaired_electrons": 1, "carriers": "on or beside the defect", "lowest_of_the_charges_tried_at_fermi_levels": "below 0.92 eV", "formation_energy_in_hse06_ev": 0.33, "formation_energy_in_r2scan_ev": 1.01, "correction_included_in_hse06_ev": 0.19, "bonds_of_the_added_O": "O at 1.30, Zn at 2.08, In at 2.20 Å", "O_atoms_that_moved_over_1.2_angstrom_and_may_have_moved_the_defect": 1, "new_bonds_between_anions": ["O38–O106 at 1.30 Å"], "atoms_with_most_spin": [{"atom": "O38", "spin": 0.51, "from_the_added_atom_angstrom": 1.3, "bonds": "O at 1.30, Zn at 1.98 Å"}, {"atom": "O106", "spin": 0.41}], "unpaired_electrons_tried_in_either_method": [1, 3], "starts": {"HSE06": 2, "r²SCAN": 25}, "largest_force_ev_per_angstrom": 0.029, "relaxed_positions_of_atoms_that_moved_over_0.15_angstrom": {"Ga7": [7.05, 3.77, 2.03], "Ga9": [9.38, 0.21, 6.58], "Ga15": [8.86, 8.26, 6.83], "In17": [6.98, 1.6, 4.35], "In22": [4.4, 4.31, 3.55], "In23": [0.99, 10.4, 9.12], "In26": [7.05, 5.18, 6.14], "O33": [6.0, 5.93, 4.52], "O38": [8.86, 3.27, 4.96], "O40": [5.35, 0.11, 4.41], "O41": [5.28, 5.75, 7.31], "O45": [9.05, 9.77, 7.93], "O46": [8.78, 7.05, 3.67], "O47": [5.56, 4.92, 1.9], "O48": [3.36, 7.77, 4.05], "O52": [8.83, 1.73, 7.82], "O58": [10.46, 0.99, 5.37], "O60": [9.08, 9.34, 5.36], "O65": [6.04, 8.66, 4.11], "O67": [0.58, 1.4, 8.27], "O68": [6.52, 3.09, 6.16], "O73": [3.03, 10.54, 2.87], "O75": [8.36, 1.56, 2.83], "O79": [2.0, 1.0, 10.67], "O85": [7.05, 7.96, 6.9], "O86": [5.99, 2.96, 3.28], "Zn91": [10.09, 5.36, 3.51], "Zn94": [10.63, 2.83, 5.74], "Zn102": [8.36, 1.32, 0.92], "Zn103": [10.12, 1.05, 3.42], "O106": [8.73, 4.56, 4.85]}}, {"charge": "0", "unpaired_electrons": 0, "carriers": "on or beside the defect", "lowest_of_the_charges_tried_at_fermi_levels": "above 0.92 eV and below 1.63 eV", "formation_energy_in_hse06_ev": 1.25, "formation_energy_in_r2scan_ev": 1.09, "bonds_of_the_added_O": "O at 1.44, Ga at 1.89, In at 2.31 Å", "O_atoms_that_moved_over_1.2_angstrom_and_may_have_moved_the_defect": 1, "new_bonds_between_anions": ["O85–O106 at 1.44 Å"], "other_minima": [{"uncorrected_energy_over_this_in_hse06_ev": 0.07, "unpaired_electrons": 0}, {"uncorrected_energy_over_this_in_hse06_ev": 0.26, "unpaired_electrons": 0}, {"uncorrected_energy_over_this_in_hse06_ev": 0.42, "unpaired_electrons": 0}], "unpaired_electrons_tried_in_either_method": [0, 2], "starts": {"HSE06": 4, "r²SCAN": 31}, "largest_force_ev_per_angstrom": 0.029, "relaxed_positions_of_atoms_that_moved_over_0.15_angstrom": {"Ga9": [9.34, 0.39, 6.55], "Ga15": [9.23, 8.4, 6.7], "In29": [5.9, 9.86, 5.86], "O33": [6.07, 5.82, 4.49], "O37": [10.28, 6.98, 6.84], "O40": [5.1, -0.08, 4.36], "O45": [8.98, 9.79, 7.84], "O46": [8.83, 7.17, 3.65], "O60": [9.54, 9.62, 5.35], "O65": [5.9, 8.54, 4.2], "O73": [2.9, 10.38, 2.61], "O85": [6.73, 8.17, 6.97], "Zn98": [6.35, 6.83, 8.58], "Zn104": [0.63, 7.62, 5.88], "O106": [7.67, 7.55, 6.06]}}, {"charge": "−1", "unpaired_electrons": 1, "carriers": "on or beside the defect", "formation_energy_in_hse06_ev": 3.31, "formation_energy_in_r2scan_ev": 2.01, "correction_included_in_hse06_ev": 0.05, "bonds_of_the_added_O": "Ga at 2.00, Ga at 2.02, In at 2.15 Å", "O_atoms_that_moved_over_1.2_angstrom_and_may_have_moved_the_defect": 1, "atoms_with_most_spin": [{"atom": "O106", "spin": 0.71}, {"atom": "O46", "spin": 0.16, "from_the_added_atom_angstrom": 2.3, "bonds": "Ga at 1.86, Ga at 1.95, Zn at 2.15 Å"}, {"atom": "O85", "spin": 0.13, "from_the_added_atom_angstrom": 2.4, "bonds": "Ga at 1.88, Zn at 2.07, Zn at 2.12, In at 2.16 Å"}], "other_minima": [{"uncorrected_energy_over_this_in_hse06_ev": 0.23, "unpaired_electrons": 1}], "unpaired_electrons_tried_in_either_method": [1], "starts": {"HSE06": 2, "r²SCAN": 30}, "largest_force_ev_per_angstrom": 0.035, "relaxed_positions_of_atoms_that_moved_over_0.15_angstrom": {"Ga9": [9.31, 0.36, 6.53], "Ga13": [6.96, 7.09, 3.72], "Ga15": [8.91, 8.37, 6.73], "O37": [10.22, 7.16, 7.0], "O45": [9.16, 9.92, 7.86], "O46": [8.87, 7.12, 3.33], "O60": [9.24, 9.52, 5.3], "O67": [0.54, 1.44, 8.13], "O85": [7.1, 8.37, 7.25], "Zn97": [8.33, 6.37, 1.11], "O106": [7.97, 7.13, 5.45]}}, {"charge": "−2", "unpaired_electrons": 0, "lowest_of_the_charges_tried_at_fermi_levels": "above 1.63 eV", "formation_energy_in_hse06_ev": 4.52, "formation_energy_in_r2scan_ev": 2.5, "correction_included_in_hse06_ev": 0.27, "bonds_of_the_added_O": "Ga at 1.83, In at 2.03, In at 2.10 Å", "O_atoms_that_moved_over_1.2_angstrom_and_may_have_moved_the_defect": 3, "other_minima": [{"uncorrected_energy_over_this_in_hse06_ev": 0.24, "unpaired_electrons": 0}, {"uncorrected_energy_over_this_in_hse06_ev": 0.36, "unpaired_electrons": 0}], "unpaired_electrons_tried_in_either_method": [0], "starts": {"HSE06": 3, "r²SCAN": 15}, "largest_force_ev_per_angstrom": 0.023, "relaxed_positions_of_atoms_that_moved_over_0.15_angstrom": {"Ga2": [2.82, 9.83, 6.5], "Ga7": [7.17, 3.76, 2.13], "Ga9": [9.28, 0.31, 6.49], "Ga13": [6.92, 7.36, 3.58], "In17": [6.9, 1.66, 4.27], "In20": [4.24, 6.78, 5.92], "In22": [4.39, 4.26, 3.53], "In23": [1.14, 10.41, 9.11], "In25": [3.82, 1.03, 1.55], "In26": [7.29, 5.01, 5.93], "In29": [6.0, 9.56, 6.09], "O33": [6.06, 6.18, 4.67], "O34": [0.74, 1.29, 2.91], "O35": [3.22, 0.24, 8.05], "O37": [10.18, 7.1, 6.89], "O38": [9.01, 4.46, 5.02], "O40": [4.45, -0.63, 5.25], "O41": [5.39, 5.64, 7.3], "O45": [9.07, 9.89, 7.89], "O46": [8.76, 7.18, 3.63], "O48": [3.4, 7.64, 4.09], "O51": [3.21, 2.42, 3.2], "O58": [10.12, 1.37, 5.3], "O59": [4.27, 8.62, 7.12], "O60": [9.22, 9.45, 5.36], "O65": [6.11, 8.93, 4.03], "O66": [7.45, 0.48, 5.85], "O67": [0.71, 1.45, 8.38], "O68": [6.6, 3.02, 6.22], "O73": [2.85, 10.44, 2.91], "O75": [8.29, 1.88, 2.74], "O78": [1.26, 9.1, 7.33], "O79": [2.15, 0.91, 10.77], "O84": [4.55, 8.97, 1.58], "O85": [7.16, 8.04, 6.96], "O86": [5.32, 0.86, 3.21], "O88": [5.25, 0.59, 0.03], "O90": [2.08, 0.22, 5.43], "Zn92": [2.28, 2.63, 9.69], "Zn94": [10.27, 3.22, 5.68], "Zn97": [8.3, 6.4, 0.93], "Zn101": [1.04, 10.4, 3.65], "Zn103": [10.09, 1.44, 3.36], "O106": [6.35, 3.54, 3.75]}}]}